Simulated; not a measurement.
{"material": "amorphous BeMgO₂ on GaN", "family": "amorphous insulators on GaN and silicon carbide", "design": {"channel": "GaN", "host": "Be", "guest": "Mg", "share": 0.5, "nitrogen": 0}, "what": "one cell of amorphous BeMgO₂", "formula": "Be35Mg35O70", "method": "Quenched from the melt with the learned potential PET-MAD, which also gave the vibrations, and relaxed with its cell in r²SCAN (our DFT code). The gap with vibrations is from one snapshot, so its difference from the gap at rest is noisy. A gap is at Γ. It passes over one filled level for every 20 anions, and up to as many empty ones that are spread over fewer than ten atoms. The optical permittivity is from r²SCAN in VASP.", "check_against_measurements": {"summary": "Barriers for holes were compared with 18 photoemission values from three groups, mostly of simple oxides on GaN. A change of insulator within one group's values was 0.63 eV off, against 1.03 eV for predicting no change, but among the metal oxides alone it was hardly better than predicting no change. Barriers for electrons failed the same check (1.6 eV off, no better than no change), and oxynitrides, the interface's own dipole and the other properties are unchecked.", "properties": {"barrier for holes": {"bar": "missed, with an error in a change of 0.63 eV, where 0.5 was allowed and predicting no change gives 1.03", "least_change_taken_as_resolved": "0.65 eV"}}, "failed": {"barrier for electrons": "an error in a change of 1.63 eV, against a bar of 0.50 and 1.60 for predicting no change"}}, "known_limit": "Against 12 measured cases on GaN and SiC, ten of this method's conduction edges were within about 0.8 eV, as often high as low. MgO's was about 3 eV too low, and that of an oxide of Al and Ti 1.5 eV too high. So a change in the barrier for electrons between insulators was no better than predicting none.", "caveats": ["By our own rule, a cell is partly crystallised if its cations' strongest Bragg peak is over half a perfect crystal's. Glassy ones have 0.15 to 0.4 of it, and some lie between.", "The hybrid's gaps of these glasses can miss those of real films by about 2 eV either way. Silica's is 9.9 eV against a measured 8.9 (Afanas'ev and Stesmans, 2000), and MgO's barriers on GaN are 2.3 eV for holes and 0.1 for electrons, against a measured 1.2 and 2.8 (Supardan and colleagues, 2019)."], "quench_ps": 15.0, "partly_crystallised": false, "density_g_cm3": 2.659, "optical_permittivity_zz": 2.725, "gap_ev": {"r2scan": 4.264, "hse06": 5.263, "dielectric_dependent_pbe0": 7.109, "dielectric_dependent_pbe0_with_vibrations": 6.836}, "cations": {"Be": {"anions_around": 3.486, "median_bond_angstrom": 1.589}, "Mg": {"anions_around": 4.6, "median_bond_angstrom": 2.025}}, "largest_force_left_ev_angstrom": 0.039, "structure_from_learned_potential": {"lattice_angstrom": [[11.278, 0.0, 0.0], [0.0, 11.278, 0.0], [0.0, 0.0, 11.278]], "sites_fractional": [["Mg", 0.7929, 0.927, 0.7547], ["O", 0.0427, 0.5551, 0.0633], ["O", 0.5025, 0.5721, 0.4214], ["Be", 0.0177, 0.418, 0.0826], ["O", 0.3184, 0.1368, 0.3158], ["Mg", 0.8415, 0.6834, 0.5728], ["Be", 0.7056, 0.8787, 0.9593], ["O", 0.1002, 0.4179, 0.7492], ["O", 0.7184, 0.4782, 0.4296], ["Be", 0.5618, 0.2894, 0.7388], ["O", 0.8982, 0.8253, 0.6491], ["O", 0.0144, 0.073, 0.1591], ["O", 0.1092, 0.6233, 0.6928], ["Be", 0.8261, 0.4045, 0.683], ["O", 0.4494, 0.331, 0.1135], ["O", 0.0674, 0.2054, 0.6976], ["Be", 0.5594, 0.9048, 0.7332], ["Mg", 0.9927, 0.6975, 0.162], ["Be", 0.5826, 0.6467, 0.6638], ["Mg", 0.4951, 0.1759, 0.3479], ["O", 0.6548, 0.5675, 0.7745], ["O", 0.3893, 0.9002, 0.0618], ["Be", 0.546, 0.4726, 0.7143], ["Be", 0.4065, 0.5887, 0.5248], ["O", 0.0927, 0.9746, 0.9643], ["O", 0.8366, 0.6238, 0.1423], ["O", 0.2625, 0.9414, 0.4282], ["O", 0.6689, 0.6776, 0.5531], ["Be", 0.8035, 0.5486, 0.7974], ["Be", 0.6298, 0.5722, 0.4676], ["O", 0.808, 0.1155, 0.7799], ["Mg", 0.8648, 0.2662, 0.9123], ["Be", 0.3069, 0.6449, 0.9573], ["Mg", 0.682, 0.6163, 0.0752], ["Be", 0.0774, 0.2938, 0.8012], ["Be", 0.1209, 0.6393, 0.9796], ["O", 0.8376, 0.322, 0.5814], ["O", 0.5635, 0.133, 0.1999], ["O", 0.0886, 0.9747, 0.6066], ["Mg", 0.9258, 0.9583, 0.0338], ["Mg", 0.4262, 0.3553, 0.5436], ["O", 0.836, 0.08, 0.5245], ["Be", 0.2631, 0.0085, 0.3042], ["O", 0.4985, 0.1197, 0.9899], ["O", 0.5373, 0.8445, 0.4523], ["Be", 0.2866, 0.8358, 0.1355], ["Be", 0.0188, 0.6804, 0.3982], ["Mg", 0.4826, 0.4514, 0.9921], ["O", 0.6286, 0.9391, 0.8543], ["O", 0.7321, 0.9658, 0.3486], ["Mg", 0.2862, 0.2836, 0.1794], ["O", 0.6611, 0.9275, 0.6315], ["O", 0.1045, 0.3303, 0.1411], ["Mg", 0.3921, 0.1175, 0.6854], ["Mg", 0.7667, 0.8682, 0.2072], ["Be", 0.5114, 0.2069, 0.0934], ["Be", 0.3531, 0.4419, 0.3728], ["O", 0.0867, 0.7522, 0.4903], ["O", 0.2301, 0.715, 0.0532], ["O", 0.4383, 0.6237, 0.9628], ["Mg", 0.4927, 0.7136, 0.3251], ["O", 0.1966, 0.8566, 0.7915], ["Mg", 0.9297, 0.9384, 0.5162], ["Mg", 0.3861, 0.8605, 0.5359], ["Mg", 0.9065, 0.174, 0.6448], ["Mg", 0.1481, 0.3153, 0.5791], ["Be", 0.0287, 0.5114, 0.6573], ["Mg", 0.676, 0.0947, 0.6145], ["O", 0.8936, 0.634, 0.4126], ["O", 0.3244, 0.7032, 0.5028], ["O", 0.5558, 0.1588, 0.7322], ["Mg", 0.34, 0.057, 0.9756], ["Mg", 0.809, 0.5321, 0.2851], ["Mg", 0.5439, 0.9807, 0.1062], ["Be", 0.1115, 0.2329, 0.0417], ["Mg", 0.6825, 0.3226, 0.4936], ["O", 0.0422, 0.25, 0.924], ["Mg", 0.1162, 0.0514, 0.7725], ["Mg", 0.4835, 0.7439, 0.1001], ["O", 0.9431, 0.8587, 0.1853], ["O", 0.8416, 0.8569, 0.9095], ["O", 0.5775, 0.3634, 0.6251], ["Be", 0.1224, 0.8532, 0.9084], ["O", 0.8257, 0.183, 0.3025], ["O", 0.3088, 0.473, 0.5019], ["O", 0.5508, 0.599, 0.1882], ["O", 0.1316, 0.2453, 0.4103], ["O", 0.1944, 0.9398, 0.1979], ["O", 0.5421, 0.7676, 0.7092], ["Be", 0.8947, 0.5475, 0.0273], ["O", 0.6317, 0.1619, 0.4571], ["O", 0.2216, 0.1506, 0.0664], ["Mg", 0.6456, 0.1128, 0.8898], ["O", 0.854, 0.6119, 0.9064], ["Be", 0.2587, 0.1934, 0.4288], ["Be", 0.7568, 0.0938, 0.4063], ["O", 0.3412, 0.747, 0.2413], ["Be", 0.6122, 0.9023, 0.3525], ["Be", 0.0345, 0.9516, 0.2396], ["O", 0.2844, 0.0684, 0.8114], ["O", 0.1036, 0.6564, 0.2913], ["Be", 0.8258, 0.3163, 0.2748], ["O", 0.4136, 0.9443, 0.6833], ["O", 0.4571, 0.3455, 0.3713], ["O", 0.2151, 0.5662, 0.9007], ["O", 0.4702, 0.5622, 0.6488], ["Be", 0.6628, 0.44, 0.8673], ["Be", 0.3035, 0.9377, 0.7664], ["O", 0.2678, 0.4492, 0.2672], ["Be", 0.9074, 0.7384, 0.9065], ["O", 0.927, 0.3979, 0.3155], ["O", 0.72, 0.3787, 0.2115], ["O", 0.5322, 0.3866, 0.8314], ["O", 0.7856, 0.3946, 0.8109], ["Be", 0.1353, 0.0373, 0.0908], ["O", 0.5833, 0.8454, 0.2295], ["O", 0.6591, 0.4627, 0.0014], ["O", 0.0405, 0.7449, 0.9334], ["Be", 0.1353, 0.9685, 0.4797], ["Mg", 0.0793, 0.7987, 0.6635], ["Mg", 0.2397, 0.606, 0.1962], ["O", 0.0642, 0.4668, 0.5236], ["Be", 0.1559, 0.5379, 0.7878], ["O", 0.7316, 0.231, 0.016], ["O", 0.8807, 0.5341, 0.6677], ["Mg", 0.5596, 0.7015, 0.865], ["O", 0.8854, 0.4054, 0.0422], ["Mg", 0.8971, 0.4573, 0.4785], ["Mg", 0.1873, 0.5997, 0.5379], ["Mg", 0.1015, 0.4015, 0.3234], ["Mg", 0.7336, 0.1319, 0.16], ["Mg", 0.0005, 0.1537, 0.3208], ["Be", 0.6148, 0.8142, 0.5678], ["O", 0.6353, 0.7643, 0.0041], ["O", 0.0376, 0.9866, 0.3787], ["O", 0.3163, 0.2184, 0.5568], ["Mg", 0.5517, 0.4334, 0.2465], ["Mg", 0.2223, 0.7754, 0.3723], ["O", 0.7351, 0.9776, 0.0713], ["Be", 0.7438, 0.3667, 0.0696]]}, "structure_after_r2scan": {"lattice_angstrom": [[11.09, -0.018, -0.181], [-0.018, 11.307, -0.02], [-0.181, -0.02, 11.389]], "sites_fractional": [["Mg", 0.7968, 0.9297, 0.7557], ["O", 0.0484, 0.5542, 0.0632], ["O", 0.4843, 0.568, 0.4171], ["Be", 0.0217, 0.4179, 0.0792], ["O", 0.3185, 0.1353, 0.3207], ["Mg", 0.8398, 0.6834, 0.5701], ["Be", 0.7067, 0.8803, 0.9598], ["O", 0.0936, 0.4239, 0.7552], ["O", 0.7064, 0.4748, 0.4184], ["Be", 0.565, 0.2904, 0.7345], ["O", 0.8954, 0.8263, 0.6478], ["O", 0.0142, 0.0718, 0.1612], ["O", 0.1057, 0.6262, 0.6922], ["Be", 0.8191, 0.4053, 0.6795], ["O", 0.4497, 0.3315, 0.1103], ["O", 0.0717, 0.2119, 0.6947], ["Be", 0.5588, 0.9057, 0.7323], ["Mg", 0.9957, 0.6957, 0.1601], ["Be", 0.5816, 0.6452, 0.6628], ["Mg", 0.4953, 0.1742, 0.3438], ["O", 0.6525, 0.5681, 0.7751], ["O", 0.3888, 0.8992, 0.066], ["Be", 0.5433, 0.4723, 0.7118], ["Be", 0.3969, 0.5881, 0.5278], ["O", 0.0974, 0.9729, 0.9718], ["O", 0.8407, 0.6178, 0.1375], ["O", 0.2631, 0.9401, 0.4327], ["O", 0.6628, 0.6714, 0.55], ["Be", 0.8032, 0.5483, 0.795], ["Be", 0.6189, 0.5663, 0.4636], ["O", 0.8167, 0.116, 0.7798], ["Mg", 0.8659, 0.2616, 0.9058], ["Be", 0.3107, 0.6455, 0.963], ["Mg", 0.682, 0.6155, 0.0707], ["Be", 0.0801, 0.2976, 0.8004], ["Be", 0.1241, 0.6393, 0.9816], ["O", 0.8294, 0.3237, 0.578], ["O", 0.565, 0.1354, 0.1978], ["O", 0.0899, 0.9749, 0.6063], ["Mg", 0.9275, 0.9574, 0.0369], ["Mg", 0.4211, 0.3514, 0.542], ["O", 0.8384, 0.0835, 0.5272], ["Be", 0.2646, 0.0064, 0.3106], ["O", 0.4952, 0.1186, 0.9887], ["O", 0.5376, 0.8433, 0.4537], ["Be", 0.2884, 0.8358, 0.1415], ["Be", 0.0123, 0.6802, 0.3956], ["Mg", 0.4781, 0.4456, 0.9834], ["O", 0.6275, 0.9392, 0.8542], ["O", 0.7469, 0.9535, 0.3631], ["Mg", 0.2886, 0.2881, 0.1829], ["O", 0.6605, 0.9288, 0.6333], ["O", 0.1091, 0.3312, 0.1392], ["Mg", 0.3907, 0.1174, 0.688], ["Mg", 0.7691, 0.8702, 0.2109], ["Be", 0.509, 0.2065, 0.0907], ["Be", 0.373, 0.4587, 0.3756], ["O", 0.0795, 0.7549, 0.4878], ["O", 0.2352, 0.7122, 0.0586], ["O", 0.4442, 0.6227, 0.9675], ["Mg", 0.497, 0.715, 0.3271], ["O", 0.1952, 0.8577, 0.7953], ["Mg", 0.9204, 0.9369, 0.5088], ["Mg", 0.3867, 0.8585, 0.5406], ["Mg", 0.9073, 0.1804, 0.644], ["Mg", 0.148, 0.3176, 0.5744], ["Be", 0.024, 0.5115, 0.6591], ["Mg", 0.6779, 0.0949, 0.613], ["O", 0.8858, 0.6327, 0.4104], ["O", 0.3181, 0.7033, 0.5098], ["O", 0.5592, 0.16, 0.7299], ["Mg", 0.3337, 0.0537, 0.9769], ["Mg", 0.8026, 0.5328, 0.2795], ["Mg", 0.5446, 0.9823, 0.1078], ["Be", 0.1165, 0.2343, 0.0399], ["Mg", 0.67, 0.3211, 0.4851], ["O", 0.0477, 0.2488, 0.9205], ["Mg", 0.1139, 0.0559, 0.7662], ["Mg", 0.489, 0.7459, 0.1043], ["O", 0.9457, 0.8555, 0.1866], ["O", 0.8424, 0.8574, 0.9107], ["O", 0.5773, 0.3648, 0.6228], ["Be", 0.1239, 0.8547, 0.9108], ["O", 0.8248, 0.1814, 0.3041], ["O", 0.3033, 0.4706, 0.5012], ["O", 0.5674, 0.6026, 0.1984], ["O", 0.1324, 0.2498, 0.4069], ["O", 0.1957, 0.9385, 0.2033], ["O", 0.5437, 0.7674, 0.7058], ["Be", 0.8967, 0.5456, 0.0245], ["O", 0.6307, 0.1545, 0.4543], ["O", 0.2244, 0.15, 0.072], ["Mg", 0.6407, 0.1126, 0.8891], ["O", 0.8557, 0.6116, 0.9044], ["Be", 0.2581, 0.1931, 0.43], ["Be", 0.7594, 0.0918, 0.4086], ["O", 0.3419, 0.7489, 0.2485], ["Be", 0.6191, 0.8992, 0.3595], ["Be", 0.0359, 0.9514, 0.2418], ["O", 0.2835, 0.0695, 0.8114], ["O", 0.1023, 0.6489, 0.2954], ["Be", 0.827, 0.315, 0.2745], ["O", 0.4127, 0.9443, 0.6869], ["O", 0.4691, 0.3448, 0.3751], ["O", 0.2178, 0.5692, 0.9017], ["O", 0.4666, 0.5621, 0.6472], ["Be", 0.6617, 0.4403, 0.8651], ["Be", 0.3018, 0.9391, 0.7678], ["O", 0.2793, 0.4529, 0.2687], ["Be", 0.9081, 0.7385, 0.9065], ["O", 0.9274, 0.3993, 0.3157], ["O", 0.7221, 0.3716, 0.2022], ["O", 0.5281, 0.3856, 0.8253], ["O", 0.7825, 0.3931, 0.8068], ["Be", 0.1376, 0.0376, 0.097], ["O", 0.5859, 0.8502, 0.2339], ["O", 0.6572, 0.4618, 0.9978], ["O", 0.0431, 0.7454, 0.9368], ["Be", 0.134, 0.9667, 0.4815], ["Mg", 0.0783, 0.8006, 0.6623], ["Mg", 0.2422, 0.6058, 0.1999], ["O", 0.0583, 0.4664, 0.5289], ["Be", 0.1526, 0.5436, 0.7899], ["O", 0.7315, 0.2301, 0.0076], ["O", 0.8744, 0.5348, 0.6668], ["Mg", 0.5576, 0.7051, 0.8637], ["O", 0.8882, 0.4038, 0.0357], ["Mg", 0.8904, 0.4561, 0.4755], ["Mg", 0.1796, 0.5994, 0.5391], ["Mg", 0.1062, 0.4074, 0.3231], ["Mg", 0.7361, 0.1389, 0.1541], ["Mg", 0.0019, 0.1535, 0.3207], ["Be", 0.6147, 0.813, 0.5709], ["O", 0.6368, 0.767, 0.0059], ["O", 0.0371, 0.9882, 0.3787], ["O", 0.3149, 0.2158, 0.5584], ["Mg", 0.5566, 0.4293, 0.2412], ["Mg", 0.2199, 0.7748, 0.3754], ["O", 0.7369, 0.9789, 0.0743], ["Be", 0.7464, 0.3651, 0.0626]]}, "run_times": ["r²SCAN and HSE06 on the channel's crystal in our DFT code (4 atoms): 11 s on 16 vCPUs (Intel Xeon).", "melt, quench and vibrations of the glass with PET-MAD, 6 runs (140 atoms): 1,438 to 3,359 s each on 4 vCPUs (AMD EPYC, Intel Xeon).", "r²SCAN relaxation of the glass in our DFT code, 6 runs (140 atoms): 114 to 483 s each on 16 vCPUs (AMD EPYC, Intel Xeon).", "levels of the glass in our DFT code, once with HSE06 and twice with dielectric-dependent PBE0, 6 runs (140 atoms): 265 to 585 s each on 16 vCPUs (AMD EPYC, Intel Xeon).", "melt and quench of the insulator on the channel with PET-MAD, 10 runs (325 atoms): 763 to 2,789 s each on 16 vCPUs (AMD EPYC, Intel Xeon).", "r²SCAN relaxation of the stack in our DFT code, 10 runs (415 atoms): 359 to 838 s each on 16 vCPUs (AMD EPYC, Intel Xeon)."]}